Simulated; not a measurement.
{"formula": "RbSO3F", "space_group": "Pnma", "property": "effective masses", "method": {"name": "r²SCAN without spin–orbit coupling or phonons, as the bare bands' conductivity masses, averaged over each edge's carriers at 300 K", "program": "The DFT code and BoltzTraP2 26.3.1", "known_error": "We have no test on bands as narrow as its holes', whose masses depend strongly on the functional, and whose real carriers often hop as small polarons, while in our tests the electrons' masses of 12 semiconductors were 8% off HSE06's."}, "notes": ["A carrier's mass is the harmonic mean over directions.", "The distance to the next band is the least at one k-point, among the states within 0.1 eV of the edge.", "Values are capped at 50 mₑ. A heavier mass is only rough, and the interpolation's noise can make it far too light.", "The remaining notes are on the crystal's structure and ground state.", "The gap in r²SCAN is typically 20 to 30% too narrow, by our tests."], "values": {"electron_mass_mₑ": 0.57, "electron_masses_by_direction_mₑ": {"along a": 0.56, "along c": 0.57, "along b": 0.59}, "electron_density_of_states_mass_mₑ": 0.56, "effective_density_of_conduction_states_at_300_K_per_cm3": 1.1e+19, "conduction_bottom_at": "Γ", "distance_to_the_next_conduction_band_eV": 1.41, "hole_mass_mₑ": 18, "hole_masses_by_direction_mₑ": {"along a": 8.3, "along b": 29, "along c": "over 50"}, "hole_density_of_states_mass_mₑ": 18, "effective_density_of_valence_states_at_300_K_per_cm3": 2e+21, "valence_top_at": "Γ", "distance_to_the_next_valence_band_eV": 0.0}, "structure": {"cell": {"a": 8.881, "b": 6.045, "c": 7.5}, "sites": [["Rb", "4c", 0.179, 0.25, 0.1636], ["S", "4c", 0.0579, 0.25, 0.7038], ["O", "4c", 0.4295, 0.25, 0.9128], ["O", "8d", 0.0826, 0.0488, 0.8039], ["F", "4c", 0.1996, 0.25, 0.5665]], "relaxed_in": "r²SCAN", "starting_structure": "a calculated one from the Materials Project"}, "ground_state": {"method": "r²SCAN", "program": "dft", "energy_above_hull_meV_per_atom": 0, "magnetic_order": "none"}, "notes_on_the_results": {"notes": ["Holes, whose edge lies at Γ: 8.35 mₑ along a, 28.9 along b and 78 along c, with a harmonic mean of 17.9. Their density-of-states mass, with all bands and valleys, is 18.5 mₑ. At the edge's own wavevector, the next band lies 0.05 eV lower. Among the states within 0.1 eV of the edge, that vertical distance falls to zero."]}, "run_times": {"this_property": ["r²SCAN single point with band energies, 5 runs (24 atoms, 24 k-points): from 11 s (bands at 30 k-points) to 23 s (bands at 320 k-points) on 16 vCPUs (AMD EPYC), summing to 86 s.", "r²SCAN single point with band energies (24 atoms, 24 k-points, bands at 1 k-point): 10 s on 4 vCPUs (AMD EPYC).", "BoltzTraP2, band interpolation and Boltzmann transport (24 atoms, 5 bands, 251 irreducible k-points): 3 s on 4 vCPUs (Intel Xeon).", "Together these used 24 vCPU-minutes."]}}